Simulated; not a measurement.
{"formula": "Ti10Si3Sb3", "space_group": "P-62m", "property": "Mössbauer parameters", "of": {"nucleus": "121Sb"}, "method": {"name": "r²SCAN", "program": "dft", "known_error": "In our tests its isomer shifts missed 16 measured ones by 0.5 mm/s on average, and its quadrupole couplings missed 83 measured ones of various elements, three of them Sb's, by 10% in the median."}, "notes": ["The parameters are for atoms at rest. Velocities are for the γ ray of 37.13 keV. The coupling is eQVzz, for the ground level's tabulated quadrupole moment Q of −543 mb (Stone, IAEA, INDC(NDS)-0833, 2021).", "The isomer shift is against InSb, from the density at the nucleus by a straight line that is fitted to the measured shifts of 16 sites. In our tests that line put InSb itself at +0.47 mm/s, and not at zero. How well it ranks similar crystals hasn't been tested.", "Spin–orbit coupling is left out, which can move the gradients at and beside Sb. In our tests it moved some heavy elements' by next to nothing, and Bi's in Bi₂Se₃ by over half.", "Where the asymmetry is near 1, the signs and Vzz's axis say little."], "structure": {"cell": {"a": 7.727, "c": 5.267}, "sites": [["Ti", "3f", 0.2545, 0, 0], ["Ti", "3g", 0.7622, 0, 0.5], ["Ti", "4h", "1/3", "2/3", 0.2361], ["Si", "3f", 0.6166, 0, 0], ["Sb", "3g", 0.3996, 0, 0.5]], "relaxed_in": "r²SCAN", "starting_structure": "a guess, made by putting other elements into a structure that a learned potential had relaxed, and scaling its cell"}, "values": {"sites": {"Sb": {"isomer_shift_mm_per_s": 2.2, "quadrupole_coupling_mm_per_s": 5.44, "Vzz_1e21_V_per_m2": 12.4, "asymmetry": 0.99}}}, "ground_state": {"method": "r²SCAN", "program": "dft", "energy_above_hull_meV_per_atom": 90, "magnetic_order": "none"}, "notes_on_the_results": {"notes": ["At Sb the asymmetry is so near 1 that the quadrupole coupling and Vzz have no sign.", "By Löwdin's projections, Sb's valence shell holds 1.48 s and 3.79 p electrons, of which the p orbital along the axis of Vzz holds 1.32 electrons, and the two across it 1.24 each on average. These counts move charge from anions to cations, so they compare only between sites with like neighbours, and to about 0.03 electron. In our tests an imbalance of under 0.2 electron followed the gradient poorly. In a few test crystals an s electron was worth about −19 mm/s of shift, and a p electron +1."]}, "run_times": {"this_property": ["r²SCAN single point with electric field gradients (16 atoms, 972 k-points): 32 s on 16 vCPUs (Intel Xeon).", "r²SCAN single point with electric field gradients (16 atoms, 490 k-points): 65 s on 4 vCPUs (Intel Xeon).", "r²SCAN single point (16 atoms, 490 k-points): 81 s on 4 vCPUs (Intel Xeon).", "Together these used 18 vCPU-minutes."]}}